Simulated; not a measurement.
{"formula": "LaAu10Al2", "space_group": "Fmmm", "property": "electric field gradients and quadrupole couplings", "method": {"name": "r²SCAN", "program": "dft", "known_error": "These runs use's own PAW data, which differ from the ground state's."}, "notes": ["The gradients are for atoms at rest. Vzz is the tensor's principal value of largest size. A coupling is the size of eQVzz/h, for the isotope's tabulated quadrupole moment Q (Stone, IAEA, INDC(NDS)-0833, 2021). A site's number counts its element's sites in the structure's order.", "Spin–orbit coupling is left out, which can move the gradients at and beside Au. In our tests it moved some heavy elements' by next to nothing, and Bi's in Bi₂Se₃ by over half."], "caution": "Some of these results are doubtful; see the notes after them.", "structure": {"cell": {"a": 5.545, "b": 12.485, "c": 14.22}, "sites": [["La", "4a", 0, 0, 0], ["Au", "8e", 0.25, 0.25, 0], ["Au", "16m", 0, 0.1117, 0.378], ["Au", "16m", 0, 0.158, 0.1698], ["Al", "8d", 0.25, 0, 0.25]], "relaxed_in": "r²SCAN", "starting_structure": "a calculated one from the Alexandria database"}, "values": {"sites": {"La": {"Vzz_1e21_V_per_m2": 7.49, "asymmetry": 0.07, "isotope": "139La", "quadrupole_coupling_size_MHz": 37.3, "highest_NQR_line_MHz": 7.99}, "Au1": {"Vzz_1e21_V_per_m2": 20.0, "asymmetry": 0.75, "Vzz_axis": "at 69° to its shortest bond (to Au)", "isotope": "197Au", "quadrupole_coupling_size_MHz": 264, "highest_NQR_line_MHz": 144}, "Au2": {"Vzz_1e21_V_per_m2": -13.0, "asymmetry": 0.86, "Vzz_axis": "at 40° to its shortest bond (to Al)", "isotope": "197Au", "quadrupole_coupling_size_MHz": 171, "highest_NQR_line_MHz": 95.8}, "Au3": {"Vzz_1e21_V_per_m2": 16.6, "asymmetry": 0.32, "Vzz_axis": "at 80° to its shortest bond (to Al)", "isotope": "197Au", "quadrupole_coupling_size_MHz": 220, "highest_NQR_line_MHz": 112}, "Al": {"Vzz_1e21_V_per_m2": 0.44, "asymmetry": 0.86, "isotope": "27Al", "quadrupole_coupling_size_MHz": 1.56, "highest_NQR_line_MHz": 0.422}}}, "ground_state": {"method": "r²SCAN", "program": "dft", "energy_above_hull_meV_per_atom": 15, "magnetic_order": "none"}, "notes_on_the_results": {"notes": ["By Löwdin's projections in the DFT code, Au1's d orbitals hold 9.72 electrons, and dxy + dx²−y² − (dxz + dyz)/2 − dz² is +0.01, with z along the axis of Vzz; Au2's d orbitals hold 9.70 electrons, and dxy + dx²−y² − (dxz + dyz)/2 − dz² is +0.04, with z along the axis of Vzz; Au3's d orbitals hold 9.70 electrons, and dxy + dx²−y² − (dxz + dyz)/2 − dz² is −0.02, with z along the axis of Vzz. These counts move charge from anions to cations, so they compare only between sites with like neighbours, and to about 0.03 electron. A positive imbalance makes Vzz more positive, but uneven p orbitals, which aren't counted, often outweigh it.", "The gradient at Au1, Au2 and Au3 is less sure than the known error says. Those of linear gold(I) were 11 to 38% too small, and those of square-planar gold(III) up to 1.9 mm/s off, most of all where the measured one is near zero.", "At La and Al, a coarser mesh of k-points may change the gradient by up to a quarter, or by 0.04 × 10²¹ V/m² where it is small.", "Where the asymmetry is near 1, Vzz's sign and axis say little."]}, "run_times": {"this_property": ["r²SCAN single point with electric field gradients (13 atoms, 864 k-points): 3.5 min on 4 vCPUs (Intel Xeon).", "r²SCAN single point with electric field gradients on a coarser k-mesh as a check (13 atoms, 384 k-points): 91 s on 4 vCPUs (Intel Xeon).", "r²SCAN single point (13 atoms, 384 k-points): 27 s on 16 vCPUs (AMD EPYC).", "Together these used 27 vCPU-minutes."]}}